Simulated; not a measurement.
{"formula": "CsLiNp2Se4", "space_group": "Cmcm", "property": "relaxed structure and formation energy", "method": {"name": "r²SCAN+rVV10", "program": "dft", "known_error": "On compounds of Pa to Cm in our tests, with or without rVV10, it missed over 50 measured formation enthalpies by 0.07 to 0.08 eV per atom and 147 volumes by 2.2% on average."}, "notes": ["A learned potential took the relaxation's first steps, and DFT finished it. No distortion of lower symmetry was looked for, except any that an order of spins or orbitals brings, so the crystal may be unstable against one.", "The values with spin–orbit coupling rest on a further run, with no atom moved and the spins started along c. All the others leave it out. With Pa to Cm we haven't tested the coupling's effect on the formation energy against measurement, and it can differ much between functionals and between programs.", "The hull is built from a list of measured and predicted phases of these elements, in the same method. Most of those were relaxed by a learned potential and then loosely by DFT, which in a few left the potential's cell as it was.", "In our tests the cohesive energies of Th to Cm missed by up to 1 eV per atom.", "A label such as Se1 counts that element's sites, in the structure's order.", "The formation energy is relative to bcc Cs, bcc Li, α-Np and trigonal Se.", "Our list of phases has no other structure of this formula, so none was compared.", "A partly filled 5f shell has several states in r²SCAN, and a calculation can end in one that is up to 0.1 eV per atom above the lowest, with another gap and another ranking of the magnetic orders.", "The moments on neptunium are the spins alone, without the orbital moment, which opposes the spin and is usually as large or larger. The real moments on neptunium, and their order, may be quite different, or they may vanish.", "Neptunium has no stable isotope, so this crystal is radioactive.", "Its band edges weren't searched for again with spin–orbit coupling, so its gap with that may be too wide. Its two gaps alone don't show whether spin–orbit coupling has inverted the bands.", "With spin–orbit coupling a gap in r²SCAN+rVV10 is usually too narrow, unless the bands are inverted, so it needn't be nearer the real one than the gap without.", "r²SCAN+rVV10 can choose the wrong magnetic order, or give one to a crystal that really has none."], "structure": {"cell": {"a": 4.315, "b": 14.597, "c": 14.881}, "sites": [["Cs", "4c", 0, 0.1062, 0.25], ["Li", "4c", 0, 0.829, 0.25], ["Np", "8f", 0, 0.3671, 0.0592], ["Se", "4a", 0, 0, 0], ["Se", "4c", 0, 0.4159, 0.25], ["Se", "8f", 0, 0.2597, 0.6063]], "relaxed_in": "r²SCAN+rVV10", "before_relaxation": {"source": "a calculated one from the Alexandria database", "space_group": "Cmcm", "cell": {"a": 4.286, "b": 14.444, "c": 14.791}, "sites": [["Cs", "4c", 0, 0.1066, 0.25], ["Li", "4c", 0, 0.8285, 0.25], ["Np", "8f", 0, 0.3685, 0.0582], ["Se", "4a", 0, 0, 0], ["Se", "4c", 0, 0.4146, 0.25], ["Se", "8f", 0, 0.258, 0.6032]]}}, "values": {"formation_energy_eV_per_atom": -1.762, "energy_above_hull_meV_per_atom": 0, "cohesive_energy_eV_per_atom": 4.64, "band_gap_eV": 0.36, "gap_is_direct": true, "least_direct_gap_eV": 0.36, "density_g_per_cm3": 6.59, "volume_Å3_per_atom": 29.29, "magnetic_order": "antiferromagnetic", "kind_of_order_is_decided_in_this_method": true, "net_moment_μB_per_formula_unit": 0.0, "formation_energy_with_spin_orbit_eV_per_atom": -1.662, "band_gap_with_spin_orbit_eV": 0.09, "dimensions_of_bonding": 3, "is_polar": false, "nearest_neighbours_Å": {"Li–Se": 2.5, "Np–Se": 2.92, "Cs–Se": 3.52}, "neighbours": {"Cs": "8 Se (2 at 3.52, 4 at 3.61 and 2 at 4.03 Å) and 3 Li (2 at 3.90 and 1 at 4.05 Å) [1 more Se at 4.52 Å]", "Li": "4 Se at 2.50 Å [LiSe₄ tetrahedron, angles 105 to 119°]", "Np": "6 Se (1 at 2.92, 3 at 2.93 and 2 at 3.03 Å) [NpSe₆ octahedron, angles 82 to 97°]", "Se1": "4 Np at 3.03 Å and 2 Cs at 4.03 Å", "Se2": "2 Li at 2.50 Å (119° apart), 2 Np at 2.93 Å and 2 Cs at 3.52 Å", "Se3": "1 Li at 2.50 Å, 3 Np (1 at 2.92 and 2 at 2.93 Å) and 2 Cs at 3.61 Å"}, "shortest_distances_of_other_pairs_Å": {"Li–Np": 3.61}, "lowest_mixture_of_other_formulas": [{"formula": "CsNpSe2", "space_group": "P6_3/mmc", "share_of_atoms": 0.5, "formation_energy_eV_per_atom": -1.803, "structure_is_from": "Alexandria"}, {"formula": "Np2Se3", "space_group": "Pnma", "share_of_atoms": 0.312, "formation_energy_eV_per_atom": -1.866, "structure_is_by_analogy": true}, {"formula": "Li2Se", "space_group": "Fm-3m", "share_of_atoms": 0.188, "formation_energy_eV_per_atom": -1.42, "structure_is_from": "the Materials Project"}], "energy_above_that_mixture_meV_per_atom": -11}, "notes_on_the_results": {"notes": ["Through its 4 Se, Li shares edges with 4 Np, and corners with 2 Li (Li–Se–Li 119°) and 2 Np. Through its 6 Se, Np shares edges with 2 Li and 5 Np, and corners with 1 Li and 3 Np (Np–Se–Np 152 to 180°). That count leaves out Cs.", "Its gap is called direct or indirect in the zone of the magnetic cell, which is twice as large as the crystal's primitive cell and folds its bands. r²SCAN puts the filled 5f levels of neptunium too high and the empty ones too low, so the real gap may be much wider than r²SCAN's."]}, "run_times": {"relaxation_and_ground_state": ["The learned potential PET-OMat, first guess at the structure, which DFT may not use (16 atoms): 15 s on 4 vCPUs (Intel Xeon).", "r²SCAN+rVV10 single point, 4 runs (16 atoms, 24 k-points, spin-polarised): from 4.1 min (light settings) to 13 min on 4 vCPUs (Intel Xeon), summing to 26 min.", "r²SCAN+rVV10 single point, 15 runs (spin-polarised): from 23 s (16 atoms, 24 k-points, light settings) to 12 min (32 atoms, 40 k-points) on 16 vCPUs, summing to 60 min.", "r²SCAN+rVV10 relaxation, 2 runs (spin-polarised): 9.6 min (16 atoms, 48 k-points, 6 steps) and 15 min (32 atoms, 40 k-points, 5 steps) on 16 vCPUs (Intel Xeon).", "r²SCAN+rVV10 single point with band energies, 3 runs (32 atoms, spin-polarised): from 82 s (12 k-points, bands at 8 k-points) to 6.9 min (40 k-points, bands at 62 k-points) on 16 vCPUs, summing to 12 min.", "r²SCAN+rVV10+SOC single point with band energies (32 atoms, 12 k-points, bands at 8 k-points): 96 min on 32 vCPUs (Intel Xeon).", "Together these used 78 vCPU-hours."]}}